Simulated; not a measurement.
{"formula": "AgSc5Se8", "space_group": "F-43m", "property": "electric field gradients and quadrupole couplings", "method": {"name": "r²SCAN+rVV10", "program": "dft", "known_error": "In our tests on 74 crystals, 83 quadrupole couplings of various elements lay typically 10% from the measured ones, and within 25% four times in five, though small ones can be far off."}, "notes": ["The gradients are for atoms at rest. Vzz is the tensor's principal value of largest size. A coupling is the size of eQVzz/h, for the isotope's tabulated quadrupole moment Q (Stone, IAEA, INDC(NDS)-0833, 2021). A site's number counts its element's sites in the structure's order.", "The remaining notes are on the crystal's structure and ground state.", "r²SCAN+rVV10 puts Cu's and Ag's filled d levels too high, so such a compound's gap is typically 0.6 to 1.1 eV too narrow, and can close."], "values": {"sites": {"Ag": {"Vzz_1e21_V_per_m2": 0.0}, "Sc1": {"Vzz_1e21_V_per_m2": 0.0}, "Sc2": {"Vzz_1e21_V_per_m2": 0.055, "asymmetry": 0.0, "Vzz_axis": "along ⟨111⟩", "isotope": "45Sc", "quadrupole_coupling_size_MHz": 0.292, "highest_NQR_line_MHz": 0.063}, "Se1": {"Vzz_1e21_V_per_m2": 1.96, "asymmetry": 0.0}, "Se2": {"Vzz_1e21_V_per_m2": 5.45, "asymmetry": 0.0}}}, "structure": {"cell": {"a": 11.191}, "sites": [["Ag", "4a", 0, 0, 0], ["Sc", "4c", 0.25, 0.25, 0.25], ["Sc", "16e", 0.63, 0.63, 0.63], ["Se", "16e", 0.3827, 0.3827, 0.3827], ["Se", "16e", 0.8666, 0.8666, 0.8666]], "relaxed_in": "r²SCAN+rVV10", "starting_structure": "a calculated one from the Alexandria database"}, "ground_state": {"method": "r²SCAN+rVV10", "program": "dft", "energy_above_hull_meV_per_atom": 58, "magnetic_order": "none"}, "run_times": {"this_property": ["r²SCAN+rVV10 single point with electric field gradients (14 atoms, 5×5×5 k-mesh): 30 s on 4 vCPUs (AMD EPYC)."]}}